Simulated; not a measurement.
{"formula": "KNd(SO4)2", "space_group": "P2_1/c", "property": "elastic stiffness", "method": {"name": "r²SCAN, from the stresses under strains of about 1% with the atoms relaxed, at 0 K", "program": "our DFT code", "known_error": "In our tests of r²SCAN on semiconductors and insulators without moments, the bulk modulus was typically 6% from the measured one (167 crystals), and the shear modulus 4%, mostly too high (57)."}, "notes": ["The constants are the independent ones, in Voigt's notation, with x along a and y in the plane of a and b.", "The first three moduli are a polycrystal's, as Hill's means of Reuss's and Voigt's bounds, and they give the sound speeds and the Debye temperature. The hydrostatic bulk modulus is a single crystal's, in the limit of zero pressure. The minimum conductivity is Cahill's estimate of what vibrations alone would carry in the same solid fully disordered, at high temperature, and isn't the crystal's.", "An elastically stable crystal can still have unstable vibrations.", "With 4f held in the core, any softening from those electrons' order or their response to a strain is left out. In our tests on 19 such crystals of trivalent lanthanides, eight of them elements, the bulk modulus was typically 4% from the measured one.", "The remaining notes are on the crystal's structure and ground state.", "Nd is calculated as trivalent, with its 4f electrons held in the core, so their moment and levels are left out. Its PAW file is pslibrary's, regenerated with an added f projector that was set by agreement with VASP.", "The gap in r²SCAN is usually too narrow, but the 4f levels that are left out, above all Pr's and Tb's, can really lie inside a wide gap, and make the real one narrower still."], "structure": {"cell": {"a": 8.568, "b": 7.186, "c": 10.7, "beta": 92.56}, "sites": [["K", "4e", 0.0638, 0.1469, 0.3437], ["Nd", "4e", 0.442, 0.6695, 0.6507], ["S", "4e", 0.2223, 0.6572, 0.4089], ["S", "4e", 0.3135, 0.1661, 0.6092], ["O", "4e", 0.1017, 0.5276, 0.3686], ["O", "4e", 0.1462, 0.1419, 0.6069], ["O", "4e", 0.1939, 0.7489, 0.5302], ["O", "4e", 0.2476, 0.6988, 0.8119], ["O", "4e", 0.3604, 0.1667, 0.188], ["O", "4e", 0.3709, 0.179, 0.482], ["O", "4e", 0.3756, 0.558, 0.437], ["O", "4e", 0.4004, 0.0107, 0.6767]], "relaxed_in": "r²SCAN", "starting_structure": "a measured one from the Crystallography Open Database"}, "values": {"bulk_modulus_GPa": 44.0, "shear_modulus_GPa": 27.1, "young_modulus_GPa": 67.5, "poisson_ratio": 0.24, "elastically_stable": true, "elastic_constants_GPa": {"C11": 53.7, "C12": 23.6, "C13": 29.3, "C22": 105, "C23": 23.6, "C33": 102, "C44": 30.9, "C55": 27.0, "C66": 22.6, "C15": 0.8, "C25": -1.2, "C35": 8.4, "C46": -3.5}, "density_g_per_cm3": 3.79, "hydrostatic_bulk_modulus_GPa": 42.0, "bulk_modulus_bounds_GPa": [42.0, 45.9], "shear_modulus_bounds_GPa": [25.9, 28.4], "universal_anisotropy_index": 0.58, "bulk_over_shear_modulus": 1.62, "young_moduli_along_x_y_z_GPa": [42.4, 93.0, 82.1], "linear_compressibilities_along_x_y_z_per_TPa": [13.7, 5.35, 4.78], "longitudinal_sound_speed_km_per_s": 4.6, "transverse_sound_speed_km_per_s": 2.68, "mean_sound_speed_km_per_s": 2.97, "debye_temperature_K": 369, "minimum_lattice_thermal_conductivity_W_per_m_K": 0.97}, "measured": ["Measured on KNd(SO4)2 (triclinic, P-1): density 3.78 g/cm³ (X-ray).", "Measured on KNd(SO4)2 (triclinic, P-1): density 3.7 g/cm³ (pycnometry)."], "ground_state": {"method": "r²SCAN", "program": "our DFT code", "energy_above_hull_meV_per_atom": 0, "magnetic_order_without_4f_moments": "none"}, "run_times": {"this_property": ["Our DFT code, r²SCAN relaxation in a fixed cell for the elastic constants, 9 runs (48 atoms, 36 k-points): from 49 s (3 steps) to 2.8 min (6 steps) on 16 vCPUs (Intel Xeon), summing to 16 min."]}}